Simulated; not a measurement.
{"formula": "Al7BN8", "space_group": "Cm", "property": "a dopant's or impurity's charge states, levels and formation energy", "of": {"defect": "Hf on B's site"}, "series": ["Guests on B's site in Al7BN8 (Cm)", "Hf on B's site in different crystals"], "results": {"r²SCAN": {"method": {"name": "r²SCAN supercell at one k-point, searched from several starting structures in PBEsol, corrected for its size, and set against HSE06's band edges, with the energies of the states that are stable or nearly so from a larger supercell of 240 atoms", "program": "VASP 6.6.1 for the supercells and the alignment of the band edges, and our DFT code for the host's permittivities, gap in HSE06 and competing phases, with our own scripts for the search, the relaxations and the size correction", "known_error": "As it's run here, against 33 measured levels of 4d and 5d metals on a site (21 in Si or Ge), this method was 0.18 eV off on average, or 14% of the gap (35% at worst), and mostly too high, where guessing mid-gap is 26% off. Any that it didn't find in the gap (5) count as at its edge. That passed our mark. As it's run here, 16 levels of single donors were 0.12 eV from measured ones on average, or 39% of their mean depth. It gave no value for 4 more, which may be the harder ones. The tests of the method as it's run here weren't blind: the calculation, and our rules for which values count, were refined after results on those cases had been seen, though nothing was fitted to them. With earlier builds and no larger supercell, a blind test missed our pass mark on 20 donors, whose depths were 0.15 eV from measured ones on average (75% of the mean depth). Formation energies were checked only for 8 interstitial 3d metals in Si, and were 0.43 eV (16%) from measured ones on average, and mostly too low.", "formation_energies": "They are VASP's, all raised by 0.12 eV, which is our DFT code's difference from it on single points at a charge of +1, each with its own elements. That is because VASP's PAW files here are lighter."}, "values": {"host_band_gap_in_HSE06_eV": 5.08, "stable_charges": [1, 0], "further_charges_may_be_stable": true, "transition_levels": [{"charges": "+1/0", "rests_on": "the carrier's orbital in the distorted cell without it, which avoids self-interaction", "above_valence_band_eV": 4.16, "below_conduction_band_eV": 0.92, "kind": "electron localised at the defect"}], "formation_energy_with_fermi_level_at_valence_band_top_eV": {"+1": -4.14, "0": 0.02, "-1": 5.18, "-2": 10.73, "-3": 16.12}, "formation_energy_with_fermi_level_in_mid_gap_eV": -1.6, "growth_for_these_energies": {"favours_the_defect": "most", "chemical_potentials_from_elements_at_0_K_eV": {"Hf": -1.79, "B": -0.71}, "in_equilibrium_with": ["the phases into which the crystal would decompose, in its place", "solid BN from the Materials Project", "solid HfN from OQMD"]}, "unpaired_electrons": {"+1": 0, "0": 1}, "capture_of_a_carrier": {"charge_before": 0, "captures": "hole", "zero_phonon_line_eV": 4.16, "relaxation_energy_eV": 0.76, "mean_phonon_energy_meV": 81, "huang_rhys_factor": 9.3, "classical_barrier_to_nonradiative_capture_eV": 3.84, "emission_peak_if_radiative_eV": 3.41, "emission_width_at_300_K_eV": 0.61}}, "bader_charges": {"method": "Bader's partition of r²SCAN's density in our DFT code, on VASP's structures and spins, in units of e. They are usually much smaller than formal charges.", "by_the_cell's_charge": {"+1": {"guest": 2.37, "atom_that_it_replaces": 2.16, "nearest_neighbours": [{"element": "N", "count": 4, "mean_charge": -2.28, "in_the_perfect_crystal": -2.41}]}}}, "second_code": {"method": "Our DFT code repeated the stable states in r²SCAN as single points on VASP's structures and spins, with its own PAW files and its own energies of the elements. It then searched each for a lower electronic state, with the spin free and the atoms held. The structures, the band edges, any change in a larger supercell and any hydrogen-like estimate are taken from the first calculation, so those aren't checked. For a localised carrier only the closed shell at its structure was repeated, since its energy is taken from that.", "levels_above_valence_band": {"(+1/0)": {"VASP_eV": 4.16, "dft_eV": 4.14, "difference_as_percent_of_the_gap": -0.5}}, "formation_energy_from_the_elements_in_mid_gap": {"VASP_eV": -2.8, "dft_eV": -2.69, "difference_as_percent": 4.2}, "search_by_charge": {"+1": "It found no state more than 0.05 eV lower."}}}, "HSE06": {"method": {"name": "HSE06 supercell at one k-point, with the atoms relaxed from where r²SCAN left them after a search in PBEsol, and corrected for its size, with r²SCAN's changes of energy in a larger supercell of 240 atoms", "program": "Our DFT code, after the semilocal runs in VASP 6.6.1, with our own scripts for the search, the relaxations and the size correction", "known_error": "As it's run here, against 33 measured levels of 4d and 5d metals on a site (21 in Si or Ge), this method was 0.12 eV off on average, or 10% of the gap (32% at worst), and mostly too high, where guessing mid-gap is 26% off. Any that it didn't find in the gap (6) count as at its edge. That passed our mark. As it's run here, 19 levels of single donors were 0.10 eV from measured ones on average, or 32% of their mean depth. It gave no value for 1 more, which may be the harder ones. The tests of the method as it's run here weren't blind: the calculation, and our rules for which values count, were refined after results on those cases had been seen, though nothing was fitted to them. With an earlier build of VASP, no larger supercell and the atoms held, a blind test missed our pass mark on 20 donors, whose depths were 0.13 eV from measured ones on average (59% of the mean depth)."}, "values": {"host_band_gap_eV": 5.04, "stable_charges": [1, -1], "further_charges_may_be_stable": true, "transition_levels": [{"charges": "+1/-1", "above_valence_band_eV": 4.52, "below_conduction_band_eV": 0.53}]}}, "DD-RSH-CAM": {"method": {"name": "DD-RSH-CAM supercell at one k-point, with the atoms relaxed from where r²SCAN left them after a search in PBEsol, and corrected for its size, with r²SCAN's changes of energy in a larger supercell of 240 atoms", "program": "Our DFT code, after the semilocal runs in VASP 6.6.1, with our own scripts for the search, the relaxations and the size correction", "known_error": "As it's run here, against 31 measured levels of 4d and 5d metals on a site (21 in Si or Ge), this method was 0.17 eV off on average, or 13% of the gap (32% at worst), and mostly too high, where guessing mid-gap is 25% off. Any that it didn't find in the gap (6) count as at its edge. That passed our mark. It gave no value for 2 more. As it's run here, 20 levels of single donors were 0.15 eV from measured ones on average, or 50% of their mean depth, and mostly too deep. The tests of the method as it's run here weren't blind: the calculation, and our rules for which values count, were refined after results on those cases had been seen, though nothing was fitted to them. With an earlier build of VASP, no larger supercell and the atoms held, a blind test missed our pass mark on 17 donors, whose depths were 0.19 eV from measured ones on average (79% of the mean depth)."}, "values": {"host_band_gap_eV": 5.89, "stable_charges": [1, 0, -1], "further_charges_may_be_stable": true, "transition_levels": [{"charges": "+1/0", "above_valence_band_eV": 5.12, "below_conduction_band_eV": 0.78}, {"charges": "0/-1", "above_valence_band_eV": 5.13, "below_conduction_band_eV": 0.77}], "capture_of_a_carrier": {"charge_before": 0, "captures": "hole", "zero_phonon_line_eV": 5.12, "relaxation_energy_eV": 0.81, "mean_phonon_energy_meV": 80, "huang_rhys_factor": 10.2, "classical_barrier_to_nonradiative_capture_eV": 5.71, "emission_peak_if_radiative_eV": 4.3, "emission_width_at_300_K_eV": 0.63}}}}, "agreement": "The functionals r²SCAN, HSE06 and DD-RSH-CAM agree that this defect can turn positive (a donor level), but not on whether it can also turn negative (an acceptor level): in r²SCAN it is stable at a charge of +1 and 0; in HSE06 at +1 and −1; in DD-RSH-CAM at +1, 0 and −1. A level counts here however deep it is, and needn't dope the crystal. Further charges may be stable in each. The one level that can be compared is (+1/0): r²SCAN and DD-RSH-CAM put it 82% and 87% of the way up their gaps, and differ by 5% of the gap. These results aren't independent: the hybrids start from r²SCAN's structures and spins, or from each other's, and try no other charge, and r²SCAN takes HSE06's band edges.", "formation_energy_from_the_elements_in_mid_gap": {"about": "The guest comes from its element at 0 K, and any atom that it replaces returns to its own, so no compound limits their chemical potentials. The Fermi level is in the middle of HSE06's gap, and each method has its own lowest charge there. The elements have r²SCAN's structures and magnetic orders in each method, but for weak moments and moves worth under 0.05 eV, and any change that r²SCAN found in a larger supercell is added in each. Unless it's noted otherwise, the r²SCAN and rev-vdW-DF2 values are VASP's, shifted by our DFT code's difference from it on single points in r²SCAN. The HSE06 value comes from the same code and supercells as its levels, with no dispersion forces. The rev-vdW-DF2 value comes from single points in VASP on r²SCAN's structures and spins, at each charge within 0.5 eV of the lowest in r²SCAN. HSE06's and rev-vdW-DF2's formation energies haven't been checked against measurements. HSE06's value rests on elemental Hf, and a hybrid is poorly suited to a metal with partly filled d bands.", "r²SCAN": {"program": "VASP, shifted towards our DFT code", "charge": 1, "energy_eV": -2.69}, "HSE06": {"program": "our DFT code", "charge": 1, "energy_eV": -2.56, "by_charge_with_fermi_level_at_valence_band_top_eV": {"+1": -5.09, "−1": 3.95}}, "rev-vdW-DF2": {"program": "VASP, shifted towards our DFT code", "charge": 1, "energy_eV": -2.03}, "agreement": {"on_the_sign": "they agree", "spread_eV": 0.66, "spread_as_percent_of_the_mean_size": 27}}, "explaining_quantities": {"about": "These are for the first supercell, and the charges that came out stable, except those whose energy is only an estimate. Each functional relaxes from the last one's structure, and stops once it's predicted to gain under 8 meV more (16 in r²SCAN, after its first step), so distances may be a few hundredths of an Å off its own minimum, or still the last one's. One k-point can split bonds that should be equal, by as much as 6% for a soft centre in a narrow gap, and so a splitting of that size doesn't show a real distortion. A guest's move off its site may be false too. Orbitals are Kohn–Sham ones at the supercell's one k-point, which misses the band edges, and count from that functional's own valence-band top with no correction for the cell's charge, so they aren't transition levels. The nearest atoms needn't all be bonded.", "host_band_edges_on_r²SCAN's_structure_with_the_mean_potentials_aligned": {"r²SCAN": {"valence_band_top_eV": 0.0, "conduction_band_bottom_eV": 4.35}, "HSE06": {"valence_band_top_eV": -0.65, "conduction_band_bottom_eV": 4.43}}, "host_static_permittivity_in_r²SCAN_principal_values": [8.9, 9.5, 9.6], "r²SCAN": {"moments_and_shares": "within VASP's atomic spheres", "nearest_atoms_of_the_replaced_atom_Å": {"N": [1.63, 1.68, 1.71, 1.71]}, "by_charge": {"+1": {"nearest_atoms_Å": {"N": [2.03, 2.05, 2.05, 2.05]}, "guest_off_its_site_Å": 0.17, "largest_move_of_a_host_atom_Å": 0.39, "the_cell's_moment_μB": 0, "highest_filled_orbital": {"eV": -0.23, "percent_on_the_guest": 0}, "lowest_empty_orbital": {"eV": 4.47, "percent_on_the_guest": 72}}, "0": {"nearest_atoms_Å": {"N": [2.07, 2.07, 2.15, 2.19]}, "guest_off_its_site_Å": 0.32, "largest_move_of_a_host_atom_Å": 0.49, "percent_of_the_trapped_carrier_on_the_guest": 79}}}, "HSE06": {"moments_and_shares": "Hirshfeld's and Voronoi's, in our DFT code", "nearest_atoms_of_the_replaced_atom_Å": {"N": [1.63, 1.68, 1.71, 1.71]}, "by_charge": {"+1": {"nearest_atoms_Å": {"N": [2.05, 2.06, 2.06, 2.06]}, "guest_off_its_site_Å": 0.17, "largest_move_of_a_host_atom_Å": 0.42, "the_cell's_moment_μB": 0, "highest_filled_orbital": {"eV": -0.25, "percent_on_the_guest": 0}, "lowest_empty_orbital": {"eV": 5.23, "percent_on_the_guest": 35}}, "-1": {"nearest_atoms_Å": {"N": [2.04, 2.04, 2.04, 2.05]}, "guest_off_its_site_Å": 0.2, "largest_move_of_a_host_atom_Å": 0.41, "the_cell's_moment_μB": 0, "highest_filled_orbital": {"eV": 3.16, "percent_on_the_guest": 1}, "lowest_empty_orbital": {"eV": 5.29, "percent_on_the_guest": 30}}}}, "DD-RSH-CAM": {"moments_and_shares": "Hirshfeld's and Voronoi's, in our DFT code", "nearest_atoms_of_the_replaced_atom_Å": {"N": [1.63, 1.68, 1.71, 1.71]}, "by_charge": {"+1": {"nearest_atoms_Å": {"N": [2.04, 2.05, 2.05, 2.06]}, "guest_off_its_site_Å": 0.17, "largest_move_of_a_host_atom_Å": 0.4, "the_cell's_moment_μB": 0, "highest_filled_orbital": {"eV": -0.26, "percent_on_the_guest": 0}, "lowest_empty_orbital": {"eV": 6.21, "percent_on_the_guest": 31}}, "0": {"nearest_atoms_Å": {"N": [2.07, 2.08, 2.16, 2.21]}, "guest_off_its_site_Å": 0.32, "largest_move_of_a_host_atom_Å": 0.5, "the_cell's_moment_μB": 1, "moment_on_the_guest_μB": 0.52, "highest_filled_orbital": {"eV": 4.27, "percent_on_the_guest": 46}, "lowest_empty_orbital": {"eV": 6.47, "percent_on_the_guest": 34}}, "-1": {"nearest_atoms_Å": {"N": [2.05, 2.05, 2.05, 2.05]}, "guest_off_its_site_Å": 0.19, "largest_move_of_a_host_atom_Å": 0.41, "the_cell's_moment_μB": 0, "highest_filled_orbital": {"eV": 3.38, "percent_on_the_guest": 1}, "lowest_empty_orbital": {"eV": 6.24, "percent_on_the_guest": 29}}}}}, "structure": {"host": {"relaxed_in": "r²SCAN", "relaxed_by": "our DFT code", "cell": {"a": 9.766, "b": 6.092, "c": 7.183, "beta": 132.7}, "sites": [["Al", "2a", 0, 0, 0], ["Al", "2a", 0.0951, 0, 0.6771], ["Al", "2a", 0.5158, 0, 0.004], ["Al", "4b", 0.2637, 0.2519, 0.5113], ["Al", "4b", 0.3422, 0.2447, 0.1726], ["B", "2a", 0.5887, 0, 0.6741], ["N", "2a", 0.3234, 0, 0.0039], ["N", "2a", 0.4203, 0, 0.671], ["N", "2a", 0.7938, 0, 0.9766], ["N", "2a", 0.9055, 0, 0.6749], ["N", "4b", 0.0727, 0.2707, 0.5221], ["N", "4b", 0.1504, 0.2458, 0.1743]], "starting_structure": "an ordered model of a disordered alloy, made by putting other elements into a structure from the Materials Project or the Crystallography Open Database and relaxing it with the learned potential PET-OMat"}, "defect_in_r²SCAN": {"supercell_vectors_Å": [[9.766, 0.0, 0.005], [4.883, -9.137, 0.003], [-0.018, 0.0, -10.558]], "the_16_nearest_atoms_from_the_guest_by_charge_Å": {"+1": [["N", 0.45, 0.0, 1.98], ["N", 0.53, -1.73, -0.96], ["N", 0.53, 1.73, -0.96], ["N", -2.05, 0.0, 0.0], ["N", 2.75, 0.0, 0.03], ["Al", 2.34, 0.0, 1.87], ["Al", 2.42, -1.61, -0.89], ["Al", 2.42, 1.61, -0.89], ["Al", -0.14, -1.57, -2.72], ["Al", -0.14, 1.57, -2.72], ["Al", -2.6, 0.0, 1.81], ["Al", -0.14, -3.17, 0.03], ["Al", -0.14, 3.17, 0.03], ["Al", -2.66, 1.57, -0.86], ["Al", -2.66, -1.57, -0.86], ["Al", -0.14, -1.61, 2.77]], "0": [["N", 0.43, 1.81, -0.91], ["N", 0.43, -1.81, -0.91], ["N", 0.32, 0.0, 2.12], ["N", -2.19, 0.0, 0.08], ["N", 2.62, 0.0, 0.1], ["Al", 2.17, 0.0, 1.95], ["Al", 2.3, 1.62, -0.83], ["Al", 2.3, -1.62, -0.83], ["Al", -0.29, 1.57, -2.63], ["Al", -0.29, -1.58, -2.63], ["Al", -0.27, 3.17, 0.11], ["Al", -0.27, -3.18, 0.11], ["Al", -2.77, 1.54, -0.77], ["Al", -2.77, -1.54, -0.78], ["Al", -0.28, 1.59, 2.84], ["Al", -0.28, -1.59, 2.84]]}}}, "notes": {"on all the methods": ["Charges from +1 to −3 were calculated, in a supercell of 96 atoms whose images lie 9.8 Å apart. There, at one mean-value k-point, away from Γ, VASP relaxed 65 defect structures with PBEsol, and then, with r²SCAN, the best at each charge that the defect held. A relaxation stops, often at its first step in the second functional, once it is predicted to gain under 4 meV more in the first or 8 meV in the second (16 after its first step), and that gain is counted. One that runs out of steps may have up to 50 meV left. The size correction (after Kumagai and Oba) uses a static permittivity of 8.9 to 9.6 by axis. Of the structures in PBEsol, 40 began from random distortions, at charges of +1, −1, −2 and −3. Where PBEsol left other forms near the best there, the lowest few were relaxed in r²SCAN too. That stage found no clearly lower state that is counted.", "Only the nearest neighbours are listed, so longer bonds may be left out.", "Every value leaves out spin–orbit coupling, which in r²SCAN hardly changes the host's gap. It is strong in the 5d shell of Hf, so any level or spin that involves that shell is less sure.", "The host was relaxed with its symmetry kept. On a coarser k-mesh that both codes took, VASP's gap with the supercell's PAW files differs from our DFT code's in HSE06 by −0.005 eV (−0.1%), and in DD-RSH-CAM by −0.019 eV (−0.3%).", "DD-RSH-CAM's share of exact exchange comes from the electronic permittivity in r²SCAN, and wasn't made self-consistent. Fitted to the screening in the random-phase approximation on r²SCAN's bands, its inverse range is 1.45 Å⁻¹.", "The search can still miss a lower structure. In 91 settled defects of a random sample, twelve further random starting structures at each charge that they held lowered the least energy at some Fermi level by over 0.1 eV in 11, in r²SCAN's first supercell. The median of those falls was 0.4 eV (17% of the gap), and the largest 1.9 eV. Counting unstable charges too, 27 of 424 states fell by over 0.1 eV. This record's values include no such further random structures.", "To scale any error here, 0.1 eV is 2% of this crystal's gap in HSE06. The tests and other runs of ours that the methods' notes cite mostly used earlier builds of the programs."], "on r²SCAN": ["Aligned by the mean electrostatic potential, HSE06's valence-band top lies 0.65 eV below r²SCAN's, and its conduction-band bottom 0.08 eV above r²SCAN's, whose gap is 4.35 eV with the supercell's settings. Unless it is said below, a deep level stays put while those edges move, so its depth changes by that edge's shift.", "With r²SCAN, VASP also relaxed the states that are stable or nearly so in a larger supercell, of 240 atoms whose images lie 14.4 Å apart, and corrected them likewise. That changed their energies by −0.08 eV at +1, −0.08 eV at 0 with the electron trapped, +0.01 eV at −1 and +0.40 eV at −2. The results include those changes, while the structures and the relaxation that follows a capture are the first cell's. Any other charge takes the change of the nearest one that was repeated without a trapped carrier. Counting from the valence-band top, the first cell alone gave (+1/0) at 4.16 eV; (0/−1) unsettled at 5.07 eV.", "At the level (+1/0) the electron is localised on a single Hf (one with 5 N neighbours). Its energy is taken from the orbital that it fills, in the distorted cell with that orbital empty, since r²SCAN would spread it out, and moves with the conduction-band bottom from r²SCAN to HSE06. It isn't known whether the defect can turn negative, since no starting structure put a second electron into the first one's distortion.", "At a charge of +1, it has 4 N at 2.04 Å, where B had 4 N at 1.63 to 1.71 Å. At a charge of 0 the defect has the localised electron. 79% of its orbital is on one Hf. The Hf's 5 bonds to N, of 2.03 to 2.75 Å, change by between −0.12 and +0.14 Å.", "These energies put the crystal 135 meV per atom above its competing phases of other formulas, so it is taken as level with them, which narrows the chemical potentials' range or fixes them.", "At a charge of 0 the defect can capture a hole from the valence-band top, which frees 4.16 eV. The atoms then move, by 2.1 amu^½ Å in mass-weighted distance, and give 0.76 eV to phonons, so the emission peaks at 3.41 eV. Of that relaxation, 0.24 eV is the correction for the cell's size, mostly for the ions' polarisation beyond it. The motion and its forces are only those within the cell. By the forces that set off that motion, the phonons' mean energy is 81 meV, and so the Huang–Rhys factor is 9.3. That makes the band 0.58 eV wide at half its height in the cold, and 0.61 eV at 300 K. The two states' parabolas cross 3.8 eV up, which is the classical barrier to capture without light. Any error in HSE06's gap passes into these energies. Stiff modes rule the phonons' mean energy, so the Huang–Rhys factor is a lower bound. This isn't the light of a transition within Hf's own d or f shells, which wasn't calculated. In our tests of an earlier version of this method in GaN, emission peaks were 0.15 to 0.9 eV too low, or 4 to 26% of its gap.", "Where Hf has a partly filled d or f shell, its levels are less sure, since r²SCAN misplaces such a shell.", "By this method an electron also traps itself in the perfect crystal, by perhaps 0.32 eV, so no more than the rest of its depth binds it to the defect.", "N₂ is taken as no richer than at 1000 K and 1 bar, and all else is at 0 K. With the Fermi level less than 4.14 eV above the valence-band top its energy is below zero, so it would form until it had pushed the Fermi level back. No growth is in equilibrium with so unstable a crystal. ", "The supercell's shape and volume were held, and the strain around this Hf reaches its images, so the formation energies may be too high or too low.", "HSE06 often makes so wide a gap too narrow, by a few tenths of an eV or, in the widest, by over 2 eV, so levels may lie further from one edge or both than is given, and one just inside the true gap may be missed. The edges' error also passes into the formation energies of charged states, and of those with a shallow or localised carrier.", "The chemical potentials rest on energies at 0 K in r²SCAN, by our DFT code, of the elements, the host and any competing phases, each relaxed within its symmetry and searched for lower magnetic states in small cells. Those phases were picked from lists of known and predicted crystals by earlier calculations and learned potentials' estimates, so one may have been missed. Unmeasured cells that seem to be only the host with a little of the guest weren't counted.", "The formation energy depends only on the difference between the two chemical potentials, and other pairs may give the same."], "on HSE06": ["Our DFT code then relaxed the perfect cell and six of the defect's structures in HSE06, on the same lattice. The perfect cell's atoms moved by up to 0.01 Å, which gained 0.01 eV, and the defect's structures were given the same moves beforehand. The valence-band top and the gap of 5.04 eV are HSE06's by our DFT code for the crystal's own cell, whose atoms were relaxed likewise, but on a k-mesh and with its symmetry kept. That narrowed the gap by 0.04 eV.", "At each structure's end our DFT code searched for a lower electronic state, with the net spin free. The atoms were held in that search, so it can miss a state that is lower only once they have moved. For the states that count it found none more than 0.03 eV lower.", "With r²SCAN, VASP also relaxed the states that are stable or nearly so in a larger supercell, of 240 atoms whose images lie 14.4 Å apart, and corrected them likewise. That changed their energies by −0.08 eV at +1, −0.08 eV at 0, +0.01 eV at −1 and +0.40 eV at −2. HSE06 wasn't run in that cell, and its energies at those charges are given the same changes. Any other charge takes the change of the nearest one that was repeated without a trapped carrier. Where its own electron is spread and not trapped, that state takes the change of the one without it.", "As the Fermi level rises through the gap, the defect's charge goes from +1 to −1. (+1/−1) lies 4.52 eV above the valence-band top and 0.53 eV below the conduction-band bottom. It takes more than one electron at once, but there the charge 0 lies 0.01 eV higher, so near that a negative U isn't shown.", "Counting from the valence-band top, the study from r²SCAN's energies, in HSE06's gap of 5.08 eV on r²SCAN's structure, has (+1/0) at 4.16 eV. That study's energy at a charge of 0 isn't plain r²SCAN's, whose self-interaction tends to spread a carrier. The trapped electron's energy is taken from its orbital, as calculated in the same structure without that carrier.", "At a charge of +1, it has 4 N at 2.06 Å, where B had 4 N at 1.63 to 1.71 Å. At a charge of −1, it has 4 N at 2.04 Å, where B had 4 N at 1.63 to 1.71 Å.", "The defect's own relaxation in HSE06 gained 0.01 eV at +1, 0.02 eV at 0, 0.02 eV at −1, 0.03 eV at −2 and 0.02 eV at −3. With self-interaction taken out, the study in r²SCAN traps an electron 0.92 eV from the conduction-band bottom, at a charge of 0. Methods can differ by half an eV or more on such a carrier, even on one structure.", "The following capture's numbers are only for information, and aren't settled, since one of its two states isn't counted as stable. At a charge of −1 the defect can capture a hole from the valence-band top, which frees 4.51 eV. The atoms then move, by 3.5 amu^½ Å in mass-weighted distance, and give 1.15 eV to phonons, so the emission peaks at 3.36 eV. Of that relaxation, 0.18 eV is the correction for the cell's size, mostly for the ions' polarisation beyond it. The motion and its forces are only those within the cell. By the forces that set off that motion, the phonons' mean energy is 84 meV, and so the Huang–Rhys factor is 14. That makes the band 0.73 eV wide at half its height in the cold, and 0.76 eV at 300 K. The two states' parabolas cross 2.5 eV up, which is the classical barrier to capture without light. Any error in HSE06's gap passes into these energies. This capture is at the level (0/−1), 4.51 eV above the valence-band top and 0.54 eV below the conduction-band bottom. That isn't among the levels above, since the state at a charge of 0 misses being stable by 0.01 eV where it comes nearest. In that state, with one unpaired electron and 51% of the atoms' spin on one Hf, it has 4 N at 2.07 to 2.19 Å, where B had 4 N at 1.63 to 1.71 Å, and lies 0.3 Å off the site.", "Where Hf has a partly filled d or f shell, its levels are less sure, since its starting structures and spins come from semilocal functionals, and a hybrid too can misplace such a shell.", "No starting structure put a second electron into the first one's distortion, so a state with two may lie lower than any here, which would deepen its level or add one.", "HSE06 often makes so wide a gap too narrow, by a few tenths of an eV or, in the widest, by over 2 eV, so levels may lie further from one edge or both than is given, and one just inside the true gap may be missed."], "on DD-RSH-CAM": ["Our DFT code then relaxed the perfect cell and six of the defect's structures in DD-RSH-CAM, on the same lattice. The perfect cell's atoms hardly moved. The valence-band top and the gap of 5.89 eV are DD-RSH-CAM's by our DFT code for the crystal's own cell, whose atoms were relaxed likewise, but on a k-mesh and with its symmetry kept. That hardly changed the gap. DD-RSH-CAM's share of exact exchange falls from 100% at short range to 23% at long range, which is the inverse of the crystal's electronic permittivity, and is half way between at 0.3 Å.", "At each structure's end our DFT code searched for a lower electronic state, with the net spin free. The atoms were held in that search, so it can miss a state that is lower only once they have moved. For the states that count it found none more than 0.03 eV lower.", "With r²SCAN, VASP also relaxed the states that are stable or nearly so in a larger supercell, of 240 atoms whose images lie 14.4 Å apart, and corrected them likewise. That changed their energies by −0.08 eV at +1, −0.08 eV at 0, +0.01 eV at −1 and +0.40 eV at −2. DD-RSH-CAM wasn't run in that cell, and its energies at those charges are given the same changes. Any other charge takes the change of the nearest one that was repeated without a trapped carrier. Where its own electron is spread and not trapped, that state takes the change of the one without it.", "As the Fermi level rises through the gap, the defect's charge goes from +1 to 0, then −1. (+1/0) lies 5.12 eV above the valence-band top and 0.78 eV below the conduction-band bottom. (0/−1) lies 5.13 eV above the valence-band top and 0.77 eV below the conduction-band bottom.", "Counting from the valence-band top, the study from r²SCAN's energies, in HSE06's gap of 5.1 eV, has (+1/0) at 4.16 eV. That puts (+1/0) 0.92 eV below HSE06's conduction-band bottom. That study's energy at a charge of 0 isn't plain r²SCAN's, whose self-interaction tends to spread a carrier. The trapped electron's energy is taken from its orbital, as calculated in the same structure without that carrier.", "At a charge of +1, it has 4 N at 2.05 Å, where B had 4 N at 1.63 to 1.71 Å. At a charge of 0, with one unpaired electron and 53% of the atoms' spin on one Hf, it has 4 N at 2.07 to 2.21 Å, where B had 4 N at 1.63 to 1.71 Å, and lies 0.3 Å off the site. At a charge of −1, it has 4 N at 2.05 Å, where B had 4 N at 1.63 to 1.71 Å.", "The defect's own relaxation in DD-RSH-CAM gained 0.01 eV at +1, 0.02 eV at 0, 0.02 eV at −1, 0.04 eV at −2 and 0.03 eV at −3. With self-interaction taken out, the study in r²SCAN traps an electron 0.92 eV from the conduction-band bottom, at a charge of 0. Methods can differ by half an eV or more on such a carrier, even on one structure.", "At a charge of 0 the defect can capture a hole from the valence-band top, which frees 5.12 eV. The atoms then move, by 2.2 amu^½ Å in mass-weighted distance, and give 0.81 eV to phonons, so the emission peaks at 4.30 eV. Of that relaxation, 0.24 eV is the correction for the cell's size, mostly for the ions' polarisation beyond it. The motion and its forces are only those within the cell. By the forces that set off that motion, the phonons' mean energy is 80 meV, and so the Huang–Rhys factor is 10. That makes the band 0.60 eV wide at half its height in the cold, and 0.63 eV at 300 K. The two states' parabolas cross 5.7 eV up, which is the classical barrier to capture without light. Any error in DD-RSH-CAM's gap passes into these energies. Stiff modes rule the phonons' mean energy, so the Huang–Rhys factor is a lower bound. This isn't the light of a transition within Hf's own d or f shells, which wasn't calculated. This hybrid's light, as it's calculated here, wasn't checked against measurement.", "Where Hf has a partly filled d or f shell, its levels are less sure, since its starting structures and spins come from semilocal functionals, and a hybrid too can misplace such a shell.", "No starting structure put a second electron into the first one's distortion, so a state with two may lie lower than any here, which would deepen its level or add one.", "The charge 0 is stable by only 0.01 eV, which is within this method's error, so it may not be stable at all. In the study in r²SCAN, the last electron at a charge of −1 is bound hardly more deeply, if at all, than one that traps itself in the perfect crystal, which gains perhaps 0.32 eV with its self-interaction avoided. So it may belong or pass to the host, and that charge may not be stable."]}, "run_times": ["HSE06 single point, with a search for lower states, in our DFT code, 2 runs (96 atoms): 156 to 650 s each on 8 vCPUs (AMD EPYC, Intel Xeon).", "HSE06 relaxation, with a search for lower states, in our DFT code, 7 runs (96 atoms): 151 to 1,844 s each on 8 vCPUs (AMD EPYC, Intel Xeon).", "HSE06 band edges of the host in our DFT code (16 atoms): 18 s on 16 vCPUs (AMD EPYC).", "HSE06 relaxation of the host's own cell in our DFT code (16 atoms): 50 s on 8 vCPUs (AMD EPYC).", "HSE06 band edges of the host in our DFT code (16 atoms): 128 s on 8 vCPUs (Intel Xeon).", "DD-RSH-CAM single point, with a search for lower states, in our DFT code, 2 runs (96 atoms): 243 to 391 s each on 8 vCPUs (AMD EPYC, Intel Xeon).", "DD-RSH-CAM relaxation, with a search for lower states, in our DFT code, 7 runs (96 atoms): 151 to 3,559 s each on 8 vCPUs (AMD EPYC, Intel Xeon).", "DD-RSH-CAM band edges of the host in our DFT code (16 atoms): 27 s on 16 vCPUs (AMD EPYC).", "DD-RSH-CAM relaxation of the host's own cell in our DFT code (16 atoms): 93 s on 8 vCPUs (AMD EPYC).", "DD-RSH-CAM band edges of the host in our DFT code (16 atoms): 83 s on 8 vCPUs (AMD EPYC).", "HSE06 single point of a reference in our DFT code, 2 runs (2 to 12 atoms): 19 to 78 s each on 8 vCPUs (AMD EPYC).", "r²SCAN single point, with a search for lower states, in our DFT code, 3 runs (96 atoms): 30 to 104 s each on 8 vCPUs (AMD EPYC, Intel Xeon).", "r²SCAN single point of a reference in our DFT code, 2 runs (2 to 12 atoms): 3 to 11 s each on 8 vCPUs (AMD EPYC)."]}